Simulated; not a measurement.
{"formula": "Na2PbHgF8", "space_group": "P2/m", "property": "relaxed structure and formation energy", "method": {"name": "r²SCAN", "program": "dft", "known_error": "On oxides and halides in our tests, it missed measured formation enthalpies by 0.07 eV per atom and volumes by 1% on average. Its competing phases and elements may have used any of our builds. Put on one zero, their energies agreed within 0.13 meV per atom in nine of ten, but about one magnetic run in fifty ended in another state."}, "notes": ["A learned potential took the relaxation's first steps, and DFT finished it. No distortion of lower symmetry was looked for, except any that an order of spins or orbitals brings, so the crystal may be unstable against one.", "The values with spin–orbit coupling rest on a further run, with no atom moved. All the others leave it out. In our tests on four compounds of Pb, formation energies lay 0.12 eV per atom below measured enthalpies on average without the coupling, and 0.03 below with it.", "The hull is built from a list of measured and predicted phases of these elements, in the same method. Most of those were relaxed by a learned potential and then loosely by DFT, which in a few left the potential's cell as it was.", "Without spin–orbit coupling, which lowers free atoms of Tl, Pb, Bi and Po, the cohesive energy is too high.", "A label such as F1 counts that element's sites, in the structure's order.", "The formation energy is relative to bcc Na, fcc Pb, solid Hg and F₂ molecules.", "Our list of phases has no other structure of this formula, so none was compared.", "The gap of a halide in r²SCAN is typically 25 to 35% too narrow, by our tests."], "structure": {"cell": {"a": 5.02, "b": 7.38, "c": 5.025, "beta": 93.12}, "sites": [["Na", "2i", 0, 0.2514, 0], ["Pb", "1g", 0.5, 0, 0.5], ["Hg", "1h", 0.5, 0.5, 0.5], ["F", "2m", 0.1899, 0, 0.2146], ["F", "2n", 0.1992, 0.5, 0.2114], ["F", "4o", 0.3181, 0.2091, 0.7028]], "relaxed_in": "r²SCAN", "before_relaxation": {"source": "a calculated one from the Alexandria database", "space_group": "P2/m", "cell": {"a": 4.907, "b": 7.526, "c": 5.297, "beta": 93.3}, "sites": [["Na", "2i", 0, 0.2512, 0], ["Pb", "1g", 0.5, 0, 0.5], ["Hg", "1h", 0.5, 0.5, 0.5], ["F", "2m", 0.1835, 0, 0.2191], ["F", "2n", 0.1943, 0.5, 0.2126], ["F", "4o", 0.3179, 0.2096, 0.6983]]}}, "values": {"formation_energy_eV_per_atom": -2.317, "energy_above_hull_meV_per_atom": 20, "cohesive_energy_eV_per_atom": 3.36, "band_gap_eV": 2.84, "gap_is_direct": false, "least_direct_gap_eV": 3.19, "density_g_per_cm3": 5.41, "volume_Å3_per_atom": 15.49, "magnetic_order": "none", "formation_energy_with_spin_orbit_eV_per_atom": -2.289, "band_gap_with_spin_orbit_eV": 2.76, "least_direct_gap_with_spin_orbit_eV": 3.06, "dimensions_of_bonding": 3, "is_polar": false, "nearest_neighbours_Å": {"Hg–F": 2.04, "Pb–F": 2.06, "Na–F": 2.27}, "neighbours": {"Na": "6 F (2 at 2.27 and 4 at 2.32 Å) [NaF₆ octahedron, angles 74 to 105°]", "Pb": "6 F (2 at 2.06 and 4 at 2.09 Å) [PbF₆ octahedron, angles 85 to 95°]", "Hg": "6 F (2 at 2.04 and 4 at 2.57 Å, the nearest two 180° apart)", "F1": "1 Pb at 2.06 Å and 2 Na at 2.32 Å", "F2": "1 Hg at 2.04 Å and 2 Na at 2.32 Å", "F3": "1 Pb at 2.09 Å, 1 Na at 2.27 Å and 1 Hg at 2.57 Å"}, "shortest_distances_of_other_pairs_Å": {"Na–Na": 3.67, "Pb–Hg": 3.69, "Na–Hg": 3.91, "Na–Pb": 3.92}, "lowest_mixture_of_other_formulas": [{"formula": "Na2PbF6", "space_group": "P4_2/mnm", "share_of_atoms": 0.75, "formation_energy_eV_per_atom": -2.577, "structure_is_by_analogy": true}, {"formula": "HgF2", "space_group": "Fm-3m", "share_of_atoms": 0.25, "formation_energy_eV_per_atom": -1.614, "structure_is_from": "the Materials Project"}], "energy_above_that_mixture_meV_per_atom": 20}, "notes_on_the_results": {"notes": ["Through its 6 F, Na shares edges with 2 Na, and corners with 4 Pb and 4 Hg. Through its 6 F, Pb shares edges with 2 Hg, and corners with 8 Na. Through its 6 F, Hg shares edges with 2 Pb, and corners with 8 Na.", "No moments survive from a start with parallel spins.", "The band gap is indirect, from the zone-boundary point k = (0, 0.5, 0.5) to Γ. The least direct gap lies at Γ. Here k is in the reciprocal axes of the conventional cell."]}, "run_times": {"relaxation_and_ground_state": ["The learned potential PET-MAD, first guess at the structure, which DFT may not use (12 atoms): 12 s on 4 vCPUs (AMD EPYC).", "r²SCAN single point, 2 runs (12 atoms): 8 s (60 k-points, spin-polarised) and 11 s (36 k-points) on 4 vCPUs.", "r²SCAN relaxation (12 atoms, 60 k-points, 10 steps): 14 s on 4 vCPUs (AMD EPYC).", "r²SCAN relaxation (12 atoms, 216 k-points, 2 steps): 5 s on 16 vCPUs (AMD EPYC).", "r²SCAN single point with band energies (12 atoms, 60 k-points, bands at 87 k-points): 9 s on 16 vCPUs (Intel Xeon).", "r²SCAN single point with band energies (12 atoms, 60 k-points, bands at 10 k-points): 19 s on 4 vCPUs (Intel Xeon).", "r²SCAN+SOC single point with band energies (12 atoms, 36 k-points, bands at 14 k-points): 6 s on 16 vCPUs (AMD EPYC).", "Together these used 9.6 vCPU-minutes."]}}